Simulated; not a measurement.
{"formula": "C8H4F3N", "space_group": "P2_1/c", "property": "point defect", "of": {"defect": "F vacancy", "site": ["F", "4e", 0.1957, 0.6113, 0.2517]}, "method": {"name": "DD-RSH-CAM supercell at one k-point, with the atoms held where r²SCAN+rVV10 left them after a search in PBEsol, and corrected for its size", "program": "VASP 6.6.1, with our DFT code for the band gap and the permittivities, and pydefect 0.10.1 for the correction", "known_error": "Seven anion vacancies' levels were 0.2 eV from measured ones on average."}, "notes": ["In our tests on seven alkali halides, DD-RSH-CAM's gap was within 0.45 eV of the measured one in five, and 0.8 and 1.3 eV too wide in the two fluorides. So this gap may be too wide, and levels may lie nearer one edge or both than is given.", "The remaining notes are on the crystal's structure and ground state.", "In a crystal of molecules, the gap in r²SCAN+rVV10 was typically 35 to 45% narrower than by G₀W₀ in our tests."], "caution": "Some of these results are doubtful; see the notes after them.", "values": {"host_band_gap_eV": 6.69, "stable_charges": [1, 0, -1], "transition_levels": [{"charges": "+1/0", "above_valence_band_eV": 2.27, "below_conduction_band_eV": 4.42}, {"charges": "0/-1", "above_valence_band_eV": 5.59, "below_conduction_band_eV": 1.1}]}, "structure": {"cell": {"a": 7.926, "b": 5.893, "c": 15.403, "beta": 109.05}, "sites": [["C", "4e", 0.1589, 0.2392, 0.071], ["C", "4e", 0.1654, 0.1869, 0.4162], ["C", "4e", 0.2034, 0.1166, 0.5075], ["C", "4e", 0.2115, 0.0487, 0.3549], ["C", "4e", 0.2838, 0.5937, 0.037], ["C", "4e", 0.2931, 0.6593, 0.8847], ["C", "4e", 0.3274, 0.7315, 0.9747], ["C", "4e", 0.3415, 0.6936, 0.317], ["H", "4e", 0.0982, 0.1528, 0.894], ["H", "4e", 0.1837, 0.1012, 0.2842], ["H", "4e", 0.3106, 0.6482, 0.1074], ["H", "4e", 0.3877, 0.6049, 0.4966], ["N", "4e", 0.1241, 0.1209, 0.1226], ["F", "4e", 0.1957, 0.6113, 0.2517], ["F", "4e", 0.4359, 0.6915, 0.7728], ["F", "4e", 0.4404, 0.5131, 0.3572]], "relaxed_in": "r²SCAN+rVV10", "starting_structure": "a measured one from the Crystallography Open Database"}, "ground_state": {"method": "r²SCAN+rVV10", "program": "our DFT code", "energy_above_hull_meV_per_atom": 314, "magnetic_order": "none"}, "notes_on_the_results": {"notes": ["Charges from +3 to −1 were calculated, in a supercell of 128 atoms whose images lie 9.9 Å apart. There, at one mean-value k-point, away from Γ, VASP relaxed ten defect structures with PBEsol, and then, with r²SCAN+rVV10, the best at each charge that the defect held. A relaxation stops, often at its first step in the second functional, once it is predicted to gain under 4 meV more in the first or 8 meV in the second, and that gain is counted. One that runs out of steps may have up to 50 meV left. The size correction (after Kumagai and Oba) uses a static permittivity of 2.7 to 3.2 by axis. Of three sites it is on the one that is lowest at a charge of +1, by 0.02 and 0.04 eV in PBEsol. Its other charges were started only there, and on another site its levels may differ.", "VASP then ran DD-RSH-CAM on three of the defect's structures and on the perfect cell, with the atoms held. Those are the states that were stable in r²SCAN or might become so, and the hybrid hasn't tested any other charge. The valence-band top is the perfect cell's highest level, moved by r²SCAN's step from its k-point to the true top, and the gap of 6.7 eV is DD-RSH-CAM's by our DFT code. DD-RSH-CAM's share of exact exchange falls from 100% at short range to 39% at long range, which is the inverse of the crystal's electronic permittivity, and is half way between at 0.4 Å.", "As the Fermi level rises through the gap, the defect's charge goes from +1 to 0, then −1. (+1/0) lies 2.27 eV above the valence-band top and 4.42 eV below the conduction-band bottom. (0/−1) lies 5.59 eV above the valence-band top and 1.10 eV below the conduction-band bottom.", "Counting from the valence-band top, the study from r²SCAN+rVV10's energies, in HSE06's gap of 4.8 eV, has (+1/0) at 1.34 eV; (0/−1) at 4.23 eV. That puts (+1/0) 3.43 eV and (0/−1) 0.54 eV below HSE06's conduction-band bottom. Not all of that study's levels are settled.", "At a charge of +1, its nearest C (at first 1.35 Å away) moves about 0.2 Å outwards. At a charge of 0, with one unpaired electron and 57% of the atoms' spin on four C, its nearest C (at first 1.35 Å away) moves about 0.15 Å outwards. At a charge of −1, its nearest C (at first 1.35 Å away) moves about 0.1 Å outwards.", "At a charge of +1, DD-RSH-CAM leaves a force of 1.2 eV/Å, net of any in the perfect cell, on an atom, so that state might gain up to some tenths of an eV by relaxing.", "The remaining notes are on the crystal's structure and ground state.", "Its volume ends 7% smaller than in the measured structure from which it began. The calculation leaves out thermal and zero-point expansion."]}, "run_times": {"this_property": ["Our DFT code, r²SCAN DFPT permittivity and Born charges with their ground state (64 atoms, 18 k-points, further k-points of its own for the field's response): 52 s on 16 vCPUs (Intel Xeon).", "Our DFT code, RPA@r²SCAN dielectric matrix at one q-point with its ground state (64 atoms, 2 k-points, 2,837 empty bands, 100 eV screening cutoff): 5.6 min on 16 vCPUs (Intel Xeon).", "Our DFT code, DD-RSH-CAM single point (64 atoms, 8 k-points): 2.1 min on 16 vCPUs (AMD EPYC).", "Our DFT code, DD-RSH-CAM's screened stand-in single point with band energies (64 atoms, 8 k-points, bands at 2 k-points): 3.3 min on 16 vCPUs (AMD EPYC).", "Our DFT code, r²SCAN single point, 2 runs (64 atoms): 9 s (18 k-points) and 19 s (60 k-points) on 16 vCPUs (AMD EPYC).", "Our DFT code, r²SCAN single point with band energies, 4 runs (64 atoms): from 13 s (32 k-points, bands at 4 k-points) to 37 s (18 k-points, bands at 89 k-points) on 16 vCPUs (AMD EPYC), summing to 1.7 min.", "Our DFT code, HSE06 single point with band energies (64 atoms, 8 k-points, bands at 2 k-points): 3.9 min on 16 vCPUs (AMD EPYC).", "Our DFT code, r²SCAN DFPT Γ-point phonons, permittivity and Born charges with their ground state (64 atoms, 18 k-points, further k-points of its own for the field's response): 2.9 min on 16 vCPUs (AMD EPYC).", "pydefect, finite-size charge corrections, 11 runs: 2 to 4 s each on 4 vCPUs (AMD EPYC), summing to 30 s.", "Its runs, timed or not, include those on the perfect crystal, and the semilocal search for the defect's structures."]}}